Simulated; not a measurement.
{"formula": "CsYS4", "space_group": "P4/nbm", "property": "spin–orbit splittings at the band edges", "method": {"name": "r²SCAN with spin–orbit coupling", "program": "dft", "known_error": "In our tests on 11 semiconductors with no atom heavier than tellurium, r²SCAN's split-off energies were typically 5% under the measured ones (in Carrier and Wei, arXiv:cond-mat/0403409), while its gaps are usually too narrow, and its spin splittings have had only one test against measurement (Sakano et al., arXiv:1205.3005)."}, "notes": ["The bands, and so the gap, were made self-consistent with spin–orbit coupling, with no atom moved.", "The crystal has an inversion, which with time reversal keeps every level twofold, so no band's spins are split.", "Coordinates of k are in the reciprocal axes of the conventional cell.", "The remaining notes are on the crystal's structure and ground state.", "The gap in r²SCAN+rVV10 is typically 20 to 30% too narrow, by our tests."], "structure": {"origin_choice": 2, "cell": {"a": 5.943, "c": 8.57}, "sites": [["Cs", "2a", 0.25, 0.25, 0], ["Y", "2b", 0.25, 0.25, 0.5], ["S", "8m", 0.1248, 0.8752, 0.3119]], "relaxed_in": "r²SCAN+rVV10", "starting_structure": "a calculated one, made by putting other elements into a structure from the Materials Project or the Crystallography Open Database and relaxing it with the learned potential PET-OMat"}, "values": {"r²SCAN_gap_without_the_coupling_eV": 1.38, "r²SCAN_gap_with_the_coupling_eV": 1.38, "valence_top_at": "Γ", "conduction_bottom_at": "near k = (0.27, 0.27, 0)", "valence_spin_splitting_meV": 0, "valence_spin_splitting_coefficient_α_eV_Å": 0, "conduction_spin_splitting_meV": 0, "conduction_spin_splitting_coefficient_α_eV_Å": 0}, "ground_state": {"method": "r²SCAN+rVV10", "program": "dft", "energy_above_hull_meV_per_atom": 2, "magnetic_order": "none"}, "notes_on_the_results": {"notes": ["Without the coupling, neither edge is a threefold level that lies clear of the other bands, so no split-off energy is given."]}, "run_times": {"this_property": ["r²SCAN single point, 2 runs (12 atoms): 5 s (36 k-points) and 10 s (150 k-points) on 4 vCPUs (Intel Xeon).", "r²SCAN single point with band energies (12 atoms, 36 k-points, bands at 65 k-points): 7 s on 16 vCPUs (AMD EPYC).", "r²SCAN single point with band energies (12 atoms, 36 k-points, bands at 17 k-points): 8 s on 4 vCPUs (Intel Xeon).", "r²SCAN+SOC single point with band energies (12 atoms, 36 k-points, with a search for the band edges over many further k-points): 8 s on 16 vCPUs (AMD EPYC).", "Together these used 5.5 vCPU-minutes."]}}